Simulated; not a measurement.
{"material": "amorphous SiO₂/largely crystalline HfO₂ with an oxide layer of 50% Be and 50% Mg", "family": "dipole layers between amorphous silica and largely crystalline hafnia", "design": {"dopant": "Mg", "codopant": "Be", "share": 50}, "added_cations_1e14_per_cm2": {"Be": 3.63, "Mg": 3.63}, "method": "Learned potentials made this structure. NEP89 quenched the two films, and PET-MAD relaxed them, and then, with every mass set to 25 u, melted the middle of the stack at 5000 K, held it at 3200 K for 4.5 ps, cooled it to 1400 K in 9 ps and then to 100 K, and relaxed it. r²SCAN at 500 eV (PAW, Γ point, dipole correction) then relaxed it for up to 12 steps, towards 0.12 eV/Å. Atoms tagged 0 stayed where the potentials put them, and those tagged 2 moved as one body. The undoped stacks' and crystalline oxides' values were calculated beforehand in the DFT code, with the same PAW files. A threshold shift is the vacuum step of a blank, which is the same stack with a layer of HfO₂, less this stack's.", "check_against_measurements": "This method missed its check: for six elements, differences between mean shifts were 0.32 V off, where 0.25 was allowed and predicting no change gives 0.44. That supports a large change's direction, and not its size. The other quantities are unchecked. No measured shift was compared for Be.", "limits": "There is no silicon channel, gate metal or fixed charge, and the layer was put at the interface by hand. The potentials have no explicit long-range electrostatics. PET-MAD's energies favour large dipoles more than r²SCAN's do, so it probably exaggerates differences between layers. The slab's free faces can set its gap. The melt's height is fixed by an assumed volume for each oxide, which the added thickness mostly repeats.", "note": "This is one small glass. Its step scatters from glass to glass by 0.6 to 1.2 V, depending on the layer, so only the mean of many is a prediction. A state's shares are as the DFT code divides it among the atoms, and another division would give other shares.", "zero_of_the_shifts": "The blank only adds HfO₂ to HfO₂, which should shift nothing, yet its vacuum step lies 0.26 ± 0.05 V from that of the stack with no layer, for an unknown cause. So the zero of these shifts is unsure by about that much, and those from the blank were mostly more negative than the measured ones. This layer's mean shift is negative from the blank and positive from the stack with no layer, so the calculation doesn't show which way it moves a threshold.", "threshold_shift_of_all_cells_V": {"mean": -0.134, "standard_error": 0.073, "cells": 125, "mean_from_the_stack_with_no_layer": 0.137}, "r2SCAN": {"vacuum_step_hafnia_less_silica_eV": -1.985, "slab_gap_eV": 3.315, "highest_filled_state_shares": {"O": 0.94, "Si": 0.05, "Hf": 0.0, "Be": 0.0, "Mg": 0.01}, "lowest_empty_state_shares": {"O": 0.4, "Si": 0.0, "Hf": 0.6, "Be": 0.0, "Mg": 0.0}, "threshold_shift_V": 0.283, "largest_force_left_eV_per_angstrom": 0.099, "dopants": {"Be": {"effective_coordination_number": 3.25, "oxygen_bond_angstrom": 1.603, "share_of_its_oxygens_on_Si": 0.15, "share_of_its_oxygens_on_Hf": 0.92}, "Mg": {"effective_coordination_number": 4.06, "oxygen_bond_angstrom": 2.032, "share_of_its_oxygens_on_Si": 0.58, "share_of_its_oxygens_on_Hf": 0.42}}, "Si_O_Si_bridges": 43, "oxygens_on_one_Si": 10, "O_O_bonds": 0}, "structure_from_the_learned_potentials": {"cell_angstrom": [10.5, 10.5, 28.0], "elements": "O O O O O Si Si Si Si O Si Si O O O O O O O O Si Si O O Si Si O O O O Si O O Si Si O O Si O O Si Si Si Si O Si O O O O O O Si Si O O O Si O O O O O Si O O O O O Si O O Hf O Hf Hf Hf Hf O O O O O O O O O O O Hf O O O O O O O O O O O O O O Hf Hf Hf O O O O O Hf Hf Hf O O O O O Hf Hf Hf Hf Hf Hf O Hf O Hf Hf O O O O O Hf Hf O O Hf O O O Be O Be O O O Mg O Mg O Be Mg Be O Mg O", "tags": "0110100111100100111001010110001111000011111110111000011100000000001110012211112111212112212221211212122112122121212112121221222211221111212221121111111111111111", "positions_angstrom": [[1.5, 6.109, 8.688], [0.565, 10.18, 11.744], [2.806, 7.462, 12.084], [9.453, 1.032, 5.361], [10.425, 7.223, 12.809], [4.208, 8.184, 6.366], [9.647, 2.476, 6.156], [9.54, 6.389, 11.687], [0.692, 10.355, 10.19], [3.951, 9.462, 10.77], [6.851, 4.185, 9.549], [3.072, 6.487, 8.555], [7.533, 4.379, 8.057], [1.676, 6.913, 18.964], [8.498, 3.562, 5.742], [2.8, 2.696, 7.68], [1.892, 1.01, 9.797], [1.166, 4.62, 13.618], [5.563, 7.645, 11.608], [9.347, 2.106, 7.719], [7.524, 4.675, 6.471], [10.108, 3.89, 13.25], [7.769, 8.031, 7.8], [5.263, 3.904, 10.089], [6.704, 9.218, 7.83], [0.381, 7.342, 8.994], [8.014, 6.849, 12.106], [3.265, 4.152, 5.596], [8.193, 6.123, 6.086], [9.105, 8.671, 5.56], [2.686, 3.931, 13.693], [5.866, 2.71, 12.353], [9.632, 0.438, 9.76], [6.973, 1.837, 11.447], [9.963, 10.041, 5.872], [0.976, 9.902, 5.353], [5.645, 8.907, 6.645], [2.952, 1.328, 8.545], [6.141, 0.625, 10.806], [3.445, 3.829, 12.213], [6.578, 6.399, 11.511], [4.008, 7.864, 11.116], [9.78, 7.84, 14.223], [4.98, 3.944, 11.718], [9.92, 6.806, 10.19], [2.338, 2.895, 6.123], [7.947, 1.421, 12.642], [3.831, 6.765, 9.942], [7.037, 5.701, 10.116], [3.351, 7.867, 7.719], [0.69, 3.065, 5.991], [9.98, 10.101, 7.495], [4.397, 5.188, 6.234], [5.083, 10.277, 9.943], [5.914, 9.107, 9.217], [5.79, 5.229, 12.351], [5.934, 4.643, 6.031], [2.359, 10.478, 5.968], [3.961, 5.355, 7.802], [3.424, 9.337, 5.546], [2.252, 0.192, 7.6], [2.692, 1.472, 5.373], [4.458, 0.77, 8.808], [8.807, 7.499, 6.693], [10.143, 7.243, 7.556], [4.354, 6.725, 5.619], [0.91, 8.826, 9.44], [10.465, 2.374, 13.119], [7.551, 2.884, 10.292], [9.003, 0.622, 8.276], [7.481, 0.161, 7.846], [4.157, 6.777, 18.774], [4.036, 5.087, 22.218], [5.186, 3.336, 22.643], [8.353, 8.643, 18.545], [3.04, 1.579, 18.499], [2.217, 6.908, 13.841], [0.373, 10.414, 17.417], [10.436, 3.345, 22.647], [1.758, 8.719, 17.115], [8.486, 7.102, 14.833], [4.161, 3.338, 18.585], [2.744, 3.343, 22.594], [1.632, 3.3, 18.957], [5.506, 5.087, 20.829], [6.939, 3.328, 18.892], [9.748, 8.738, 17.027], [5.505, 8.588, 20.827], [10.432, 10.344, 22.642], [5.676, 6.843, 17.381], [7.99, 10.343, 22.592], [8.032, 8.592, 20.635], [5.507, 1.59, 20.824], [6.952, 10.365, 18.836], [2.741, 10.34, 22.59], [9.481, 10.37, 18.952], [5.916, 3.962, 15.095], [2.785, 1.595, 20.635], [0.589, 7.332, 15.125], [2.783, 8.594, 20.63], [3.366, 8.088, 14.688], [5.183, 10.339, 22.639], [5.18, 6.837, 22.642], [7.076, 5.172, 17.015], [0.541, 7.094, 17.226], [1.371, 10.345, 21.117], [5.675, 10.364, 17.081], [8.034, 5.091, 20.637], [10.432, 6.841, 22.643], [1.68, 10.426, 19.032], [7.989, 6.846, 22.593], [7.052, 8.553, 17.027], [6.624, 3.339, 21.117], [8.344, 1.577, 18.377], [1.374, 3.346, 21.119], [9.319, 9.388, 14.14], [5.648, 6.739, 15.285], [8.036, 1.594, 20.636], [4.514, 8.517, 16.993], [7.993, 3.343, 22.594], [5.673, 3.336, 17.109], [4.033, 8.588, 22.215], [9.284, 8.592, 22.22], [8.248, 5.057, 18.612], [6.62, 6.839, 21.118], [9.287, 5.091, 22.221], [2.739, 6.844, 22.586], [4.039, 1.589, 22.218], [6.874, 1.629, 16.89], [2.982, 5.073, 18.475], [6.622, 10.34, 21.117], [0.255, 8.594, 20.83], [3.432, 5.28, 14.338], [9.567, 1.266, 16.86], [4.392, 5.126, 16.856], [9.538, 3.567, 18.274], [9.287, 1.594, 22.222], [3.122, 8.619, 18.549], [0.257, 1.598, 20.831], [2.784, 5.089, 20.633], [1.369, 6.843, 21.114], [5.738, 9.666, 15.15], [4.219, 10.414, 18.599], [0.255, 5.093, 20.828], [4.806, 5.303, 15.214], [1.919, 1.28, 16.813], [2.993, 1.792, 15.792], [9.435, 6.682, 18.399], [2.853, 2.648, 14.582], [4.361, 1.662, 16.645], [7.221, 2.826, 13.986], [8.748, 4.14, 14.188], [9.811, 0.568, 12.885], [1.255, 5.076, 17.237], [0.534, 3.865, 18.004], [7.44, 5.487, 15.019], [4.746, 8.367, 15.27], [6.942, 6.863, 19.027], [7.519, 8.834, 15.063], [9.768, 4.811, 11.905]]}, "structure_after_r2SCAN": {"cell_angstrom": [10.5, 10.5, 28.0], "elements": "O O O O O Si Si Si Si O Si Si O O O O O O O O Si Si O O Si Si O O O O Si O O Si Si O O Si O O Si Si Si Si O Si O O O O O O Si Si O O O Si O O O O O Si O O O O O Si O O Hf O Hf Hf Hf Hf O O O O O O O O O O O Hf O O O O O O O O O O O O O O Hf Hf Hf O O O O O Hf Hf Hf O O O O O Hf Hf Hf Hf Hf Hf O Hf O Hf Hf O O O O O Hf Hf O O Hf O O O Be O Be O O O Mg O Mg O Be Mg Be O Mg O", "tags": "0110100111100100111001010110001111000011111110111000011100000000001110012211112111212112212221211212122112122121212112121221222211221111212221121111111111111111", "positions_angstrom": [[1.5, 6.109, 8.688], [0.633, 10.21, 11.725], [3.076, 7.515, 12.171], [9.453, 1.032, 5.361], [10.648, 7.381, 12.856], [4.208, 8.184, 6.366], [9.647, 2.476, 6.156], [9.765, 6.498, 11.781], [0.716, 10.366, 10.167], [4.063, 9.5, 10.814], [6.97, 4.23, 9.578], [3.072, 6.487, 8.555], [7.533, 4.379, 8.057], [2.245, 7.335, 19.031], [8.498, 3.562, 5.742], [2.8, 2.696, 7.68], [1.9, 1.034, 9.789], [1.47, 4.76, 13.806], [5.755, 7.664, 11.505], [9.347, 2.106, 7.719], [7.524, 4.675, 6.471], [10.444, 4.037, 13.349], [7.769, 8.031, 7.8], [5.392, 4.01, 10.132], [6.704, 9.218, 7.83], [0.404, 7.366, 8.987], [8.205, 6.846, 12.231], [3.265, 4.152, 5.596], [8.193, 6.123, 6.086], [9.105, 8.671, 5.56], [3.013, 4.157, 13.812], [6.013, 2.799, 12.398], [9.647, 0.44, 9.755], [7.087, 1.895, 11.478], [9.963, 10.041, 5.872], [0.976, 9.902, 5.353], [5.645, 8.907, 6.645], [2.952, 1.328, 8.545], [6.204, 0.714, 10.824], [3.642, 4.044, 12.285], [6.8, 6.445, 11.53], [4.18, 7.893, 11.083], [10.148, 8.079, 14.266], [5.16, 4.053, 11.759], [9.994, 6.89, 10.247], [2.338, 2.895, 6.123], [8.119, 1.547, 12.648], [3.851, 6.803, 9.936], [7.27, 5.72, 10.157], [3.351, 7.867, 7.719], [0.69, 3.065, 5.991], [9.98, 10.101, 7.495], [4.397, 5.188, 6.234], [5.15, 10.343, 9.961], [5.953, 9.154, 9.235], [6.012, 5.301, 12.394], [5.934, 4.643, 6.031], [2.359, 10.478, 5.968], [3.961, 5.355, 7.802], [3.424, 9.337, 5.546], [2.252, 0.192, 7.6], [2.692, 1.472, 5.373], [4.458, 0.77, 8.808], [8.807, 7.499, 6.693], [10.143, 7.243, 7.556], [4.354, 6.725, 5.619], [0.948, 8.854, 9.404], [10.724, 2.508, 13.197], [7.658, 2.923, 10.308], [9.003, 0.622, 8.276], [7.481, 0.161, 7.846], [4.735, 7.174, 18.852], [4.659, 5.51, 22.294], [5.809, 3.759, 22.719], [8.894, 9.058, 18.594], [3.624, 1.98, 18.582], [2.646, 7.145, 13.987], [0.925, 10.825, 17.511], [11.059, 3.769, 22.723], [2.303, 9.116, 17.176], [8.927, 7.323, 14.987], [4.746, 3.743, 18.686], [3.367, 3.767, 22.669], [2.209, 3.721, 19.025], [6.129, 5.511, 20.905], [7.524, 3.739, 18.981], [10.295, 9.156, 17.11], [6.128, 9.012, 20.902], [11.055, 10.768, 22.718], [6.212, 7.224, 17.431], [8.613, 10.766, 22.668], [8.655, 9.016, 20.711], [6.13, 2.014, 20.9], [7.533, 10.759, 18.897], [3.364, 10.764, 22.665], [10.053, 10.791, 19.037], [6.339, 4.3, 15.167], [3.408, 2.019, 20.71], [1.006, 7.683, 15.163], [3.406, 9.018, 20.706], [3.807, 8.364, 14.747], [5.806, 10.763, 22.715], [5.804, 7.261, 22.717], [7.578, 5.532, 17.088], [1.074, 7.507, 17.286], [1.994, 10.769, 21.192], [6.226, 10.752, 17.129], [8.657, 5.515, 20.713], [11.055, 7.265, 22.719], [2.274, 10.827, 19.116], [8.612, 7.269, 22.668], [7.567, 8.947, 17.077], [7.247, 3.763, 21.193], [8.913, 1.996, 18.445], [1.997, 3.769, 21.194], [9.618, 9.603, 14.168], [6.112, 7.084, 15.333], [8.659, 2.018, 20.712], [5.018, 8.887, 17.046], [8.616, 3.766, 22.67], [6.217, 3.726, 17.2], [4.656, 9.012, 22.291], [9.907, 9.016, 22.296], [8.798, 5.47, 18.671], [7.243, 7.263, 21.194], [9.91, 5.515, 22.297], [3.362, 7.268, 22.661], [4.662, 2.013, 22.294], [7.418, 2.023, 16.974], [3.54, 5.482, 18.543], [7.245, 10.764, 21.193], [0.878, 9.018, 20.906], [3.806, 5.498, 14.454], [10.143, 1.704, 16.952], [4.89, 5.514, 16.929], [10.113, 4.004, 18.354], [9.91, 2.018, 22.297], [3.671, 9.017, 18.614], [0.88, 2.022, 20.906], [3.408, 5.513, 20.708], [1.992, 7.267, 21.19], [6.168, 10.031, 15.207], [4.804, 10.804, 18.653], [0.878, 5.517, 20.904], [5.239, 5.623, 15.287], [2.473, 1.665, 16.931], [3.533, 2.123, 15.897], [9.991, 7.088, 18.459], [3.308, 2.864, 14.644], [4.903, 2.06, 16.725], [7.504, 3.069, 13.962], [9.078, 4.316, 14.258], [10.02, 0.734, 12.884], [1.807, 5.499, 17.302], [1.104, 4.283, 18.068], [7.874, 5.725, 15.05], [5.154, 8.75, 15.357], [7.509, 7.278, 19.082], [7.849, 9.01, 15.057], [10.125, 4.943, 11.995]]}, "run_times": ["melt and quench of 2 cells with the learned potential PET-MAD, 64 runs (160 atoms): 2,148 to 7,943 s each on 4 vCPUs (AMD EPYC, Intel Xeon).", "r²SCAN relaxation, 126 runs (160 atoms): 101 to 791 s each on 16 vCPUs (AMD EPYC, Intel Xeon).", "HSE06 single point, 4 runs (160 atoms): 426 to 880 s each on 16 vCPUs (AMD EPYC, Intel Xeon)."]}